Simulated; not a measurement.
{"formula": "MgAu2In", "space_group": "Pm", "property": "plasma frequency and Fermi velocity", "method": {"name": "r²SCAN", "program": "The DFT code and BoltzTraP2 26.3.1", "known_error": "In our tests on 28 metals, its plasma frequencies missed the measured ones by 13% in the median and were mostly too high, most of all in the magnets Fe and FeSn, at 1.7 and 2.6 times the measured."}, "notes": ["BoltzTraP2 interpolated the bands from 1952 irreducible k-points. The sums over the Fermi surface are at 300 K, without spin–orbit coupling. The plasma frequency is Drude's, unscreened. All electrons are taken to have one mean free path λ, which isn't calculated. Correlations that make electrons heavier are left out.", "The remaining notes are on the crystal's structure and ground state.", "The crystal's structure is within 0.1 Å of space group Amm2."], "caution": "The crystal's structure or ground state is in some doubt; see the notes after the results.", "structure": {"cell": {"a": 3.369, "b": 4.402, "c": 5.542, "beta": 107.09}, "sites": [["Mg", "1a", 0, 0, 0], ["Au", "1a", 0.2686, 0, 0.5364], ["Au", "1b", 0.4426, 0.5, 0.8758], ["In", "1b", 0.7014, 0.5, 0.3922]], "relaxed_in": "r²SCAN", "starting_structure": "a calculated one from the Alexandria database"}, "values": {"plasma_frequency_eV": 7.44, "rms_fermi_velocity_1e5_m_per_s": 11.7, "resistivity_times_mean_free_path_1e-16_ohm_m2": 10.9, "lowest_plasma_frequency_eV": 6.76, "highest_plasma_frequency_eV": 8.39, "resistivity_times_mean_free_path_along_best_axis_1e-16_ohm_m2": 8.97, "resistivity_times_mean_free_path_along_worst_axis_1e-16_ohm_m2": 12.4}, "ground_state": {"method": "r²SCAN", "program": "dft", "energy_above_hull_meV_per_atom": 36, "magnetic_order": "none"}, "notes_on_the_results": {"notes": ["The plasma frequency is 8.39 eV along b, 7.06 at 19° from the normal to the ab plane and 6.76 at 19° from a, with a root mean square of 7.44. On their own k-mesh, these sums have 0.30 states per eV and atom at the Fermi level.", "The resistivity times λ is 8.97 × 10⁻¹⁶ Ω m² along b, 12.0 at 15° from [101] and 12.4 at 14° from [10−1], with a harmonic mean of 10.9.", "The remaining notes are on the crystal's structure and ground state.", "Another structure of this formula, one built by analogy with a form of MgAu₂Ga, in space group P6_3/mmc, lies 6 meV per atom below the crystal."]}, "run_times": {"this_property": ["r²SCAN single point with band energies, 3 runs (4 atoms, 588 k-points): from 28 s to 56 s (both of those: bands at 320 k-points) on 4 vCPUs, summing to 2.1 min.", "r²SCAN single point with band energies, 2 runs (4 atoms, 588 k-points): 29 s (bands at 699 k-points) and 31 s (bands at 1,952 k-points) on 16 vCPUs (Intel Xeon).", "BoltzTraP2, band interpolation and Boltzmann transport, 3 runs (4 atoms, 4 bands): from 11 s (273 irreducible k-points) to 21 s (1,952 irreducible k-points) on 4 vCPUs (Intel Xeon), summing to 43 s.", "Together these used 27 vCPU-minutes."]}}